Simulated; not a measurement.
{"property": "capture of carriers at a defect's level", "host": "monoclinic HfO₂", "formula": "HfO2", "space_group": "P2_1/c", "defect": "S on a site of O next to a vacancy of O", "symbol": "S_O–v_O", "level": "(-1/-2)", "lies_on": "site 2 of O's 2 kinds (3 Hf at a mean 2.08 Å in the crystal) and site 2 of O's 2 kinds (3 Hf at a mean 2.08 Å in the crystal)", "series": ["Capture at the levels of S_O–v_O in monoclinic HfO₂", "Capture at the (-1/-2) level of S_O in monoclinic HfO₂, alone and with a neighbouring defect", "Capture at the (-1/-2) level of v_O in monoclinic HfO₂, alone and with a neighbouring defect"], "method": "Every value is calculated by DFT, and not measured, in our plane-wave PAW DFT code. Each is under its method's name: the screened hybrid HSE06; DD-r²SCAN, which is r²SCAN with a share of 1/ε∞ = 0.22 of unscreened exact exchange; the middle-range hybrid HISS; or plain r²SCAN, whose gap is too narrow. The cell has 144 sites, on r²SCAN's lattice, with one mean-value k-point and smooth cutoffs centred on 510 eV (HSE06 and HISS) and 540 eV (DD-r²SCAN and r²SCAN). Each charge's start came from a search of many sites, shapes and spins in r²SCAN and HSE06, on an earlier build. HSE06 relaxed those starts. To find two states that a downhill path joins, one charge's structure is then given the other charge and relaxed. Each method relaxed both states at those spins, and followed each along the line through the minima, with closed shells kept unpolarised. Lower electronic states were searched for at both minima's structures, and not at the other points. The points take a looser SCF tolerance than the default, which moved a test's energy by under 0.2 meV. Where the carrier leaves its orbital on the defect, the difference of the two curves is extended as a straight line. Levels have Kumagai and Oba's correction (Phys. Rev. B 89, 195205), and count from that method's own band edges. The ions beyond the cell are added, as a second vibration that a point charge displaces, to the relaxation energies, Huang–Rhys factors, light, barriers and cross-sections. Cross-sections follow Alkauskas, Yan and Van de Walle (Phys. Rev. B 90, 075202), on each method's anharmonic curves. All take HSE06's electron–phonon coupling with the bands within 26 meV of the edge, uncorrected for the cell's charge, and a point charge's Sommerfeld factor at HSE06's harmonic mean mass. That analysis is by our own code. There is no spin–orbit coupling, dispersion term, vibrational entropy or narrowing of the gap by vibrations.", "lab_check": {"result": "This kind missed most of the marks that were set before it was compared with measurements. Only its levels passed. The figures are HSE06's, mostly for Si, Ge and GaN, and no gate oxide or silicon nitride was checked.", "levels": "Passed in HSE06 and DD-r²SCAN, and missed in the other two. 55 of 57 were found, and missed by 0.13 eV on average (10% of the gap), and by up to 0.67. DD-r²SCAN's missed by 0.13, HISS's by 0.18 and r²SCAN's by 0.28. Differences within a host missed by 0.14 eV, which is 90% of their mean size, though those over 0.2 eV had the right sign in 93% of pairs. The only three in oxides (Ga₂O₃ and ZnO) were all about 0.4 eV too shallow (34 to 71% of their depth). HSE06's gaps of GaN and AlN are 8% too narrow, and the other hybrids' 5 to 16% too wide. Oxides' gaps may be further off.", "relaxation_energies": "Missed. 20 were too large by 0.17 eV on average (53% of the measured mean), as an offset and not a factor, and the other hybrids' were larger still. In GaN about 0.07 eV of that comes from how the measured ones are defined. Changes within a host were good to 28%, and those over 0.1 eV had the right sign in 96% of pairs. Ten phonon energies were 37% too low, largely as they leave out the ions beyond the cell.", "light": "Missed. All 16 energies were too low, by 0.45 eV on average (17%; DD-r²SCAN's missed by 12% and HISS's by 11%) and by up to 1.3 in ZnO, though changes over 0.2 eV within a host all had the right sign. Ten widths in GaN were within 11% on average, but their order was unreliable.", "cross_sections": "Missed badly. 30 of 44 got a value. The 16 that release under three times their relaxation energy were off by a median factor of 10, and by up to 10⁵. The other 14 were off by a median factor of about 6,000, and by up to 10¹⁰ or more, nearly all too low, as were all 7 at attractive centres.", "barriers": "Missed. The cross-sections' own had a value for only 11, which missed by 0.02 eV on average, or as much as their size. Of the 16 classical barriers on the curves, 8 were under 0.1 eV, and the rest were 0.12 to 2.3 eV. So a high barrier or a small cross-section here doesn't show that the real capture is slow."}, "known_error": "A random sample, of 69 levels of 25 defects, was repeated in HSE06 in a cell about twice as large, at one k-point. In gaps over 2 eV the levels moved by 0.3% of the gap on average, the relaxation energies by 1.5% of their mean and the barriers by 5% of theirs. In narrower gaps those were 1.3%, 7% and 27%, the last mostly in a few cases. Cross-sections typically moved under twofold, but at worst by over 10⁵ (in Ge). By the later, fuller set of those repeats, about one in nine distances between the minima, and one in seven Huang–Rhys factors, moved by 10% or more. Searching 26 crossings in all coordinates changed their barriers by about 20% of their mean, and lowered 5 by over 0.1 eV. In a small cell, VASP's HSE06 repeated 172 sums of the two relaxation energies to 0.3% of their mean in the wider gaps, and to 0.5% in the narrower. In one more it ended in another electronic state, and was 55% higher. A barrier that rests on an extended curve is rough. Searching 61 defects again, with three times the random moves, found a lower state at 7 of their 183 stable charges (4%).", "definitions": "Q is the mass-weighted distance along the straight line from the higher charge's minimum (x = 0) to the lower's (x = 1). A charge's relaxation energy is its energy at the other's structure above its own minimum. Its phonon energy is from the cell's curvature along Q about that minimum, and its Huang–Rhys factor counts the phonons in its relaxation. A barrier on the curves is the least classical energy at which the two states meet, with the carrier at its band's edge. Tunnelling or a crossing off the line can make a real activation energy far lower, and a repulsive centre's field adds to it. Marcus's is (released − λ)²/4λ, for the mean relaxation energy λ, where the two are within twofold. A capture is inverted if it releases more than the final charge's relaxation energy. Light's energies are vertical ones, between the level and that band's edge. They're given where they lie in the gap and both charges keep the carrier on the defect, and don't show that it glows. A width is at half height, for a Gaussian. It takes one vibration along the line for all those in the cell, and so is narrower than they would give wherever soft and stiff ones both take part. A cross-section is for direct capture by many phonons alone, into one final structure, and is the coefficient over √(3kT/m), with the density-of-states mass. It leaves out capture through excited or hydrogen-like states, other vibrations, Auger capture and light, so a real one can be far larger. The carrier is taken to be in its band, though many oxides trap holes by themselves. A host's atom between the sites, with an empty site beside it, has sometimes just swung aside by about 1 Å, with its bonds whole. A small v is a vacancy.", "notes_with_values_in_HSE06_unless_they_name_another_method": ["In this host HSE06 traps a hole with no defect, about 0.11 eV from its band's edge. So a defect binds one only by as much as its level is deeper than that.", "Some of these results are doubtful; see the notes after them."], "band_gap_eV": {"HSE06": 5.72, "DD-r²SCAN": 6.58, "HISS": 6.58, "r²SCAN": 4.59}, "level_above_valence_band_eV": {"HSE06": 5.37, "DD-r²SCAN": 5.92, "HISS": 6.15, "r²SCAN": 4.53}, "distance_between_the_minima_u½Å": {"HSE06": 2.99, "DD-r²SCAN": 3.18, "HISS": 3.26, "r²SCAN": 2.82}, "longest_move_of_an_atom_Å": {"HSE06": 0.12, "DD-r²SCAN": 0.13, "HISS": 0.13, "r²SCAN": 0.11}, "part_of_each_relaxation_energy_from_ions_beyond_the_cell_eV": 0.28, "states": [{"charge": -1, "net_spin_μB": 1, "structure_in_HSE06": "One S lies between the sites, with 4 Hf at 2.40 to 2.55 Å and 6 O at 2.56 to 2.96 Å. A 3-fold site of O is empty, 1.16 Å from the S. A 3-fold site of O is empty, 2.06 Å from the S. The two empty sites are 2.79 Å apart.", "relaxation_energy_eV": {"HSE06": 0.76, "DD-r²SCAN": 0.79, "HISS": 0.82, "r²SCAN": 0.68}, "phonon_energy_meV": {"HSE06": 21, "DD-r²SCAN": 20, "HISS": 20, "r²SCAN": 20}, "Huang_Rhys_factor": {"HSE06": 27.0, "DD-r²SCAN": 29.0, "HISS": 30.0, "r²SCAN": 24.0}}, {"charge": -2, "net_spin_μB": 0, "structure_in_HSE06": "One S lies between the sites, with 4 Hf at 2.39 to 2.49 Å and 6 O at 2.53 to 3.06 Å. A 3-fold site of O is empty, 1.27 Å from the S. A 3-fold site of O is empty, 1.98 Å from the S. The two empty sites are 2.79 Å apart.", "relaxation_energy_eV": {"HSE06": 0.66, "DD-r²SCAN": 0.69, "HISS": 0.72, "r²SCAN": 0.56}, "phonon_energy_meV": {"HSE06": 20, "DD-r²SCAN": 20, "HISS": 20, "r²SCAN": 19}, "Huang_Rhys_factor": {"HSE06": 22.0, "DD-r²SCAN": 24.0, "HISS": 25.0, "r²SCAN": 18.0}}], "electron_capture": {"reaction": "S_O–v_O(-1) + e⁻ → S_O–v_O(-2)", "centre": "repulsive", "energy_released_eV": {"HSE06": 0.35, "DD-r²SCAN": 0.66, "HISS": 0.43, "r²SCAN": 0.06}, "barrier_on_the_curves_eV": {"HSE06": 0.04, "DD-r²SCAN": 0.0, "HISS": 0.03}, "Marcus's_barrier_eV": {"HSE06": 0.04, "DD-r²SCAN": 0.0, "HISS": 0.04, "r²SCAN": 0.13}, "absorbed_light_that_frees_the_carrier_eV": {"HSE06": 1.12, "DD-r²SCAN": 1.45, "HISS": 1.25, "r²SCAN": 0.74}, "direct_multiphonon_cross_section_at_300_K_cm²": {"HSE06": 3e-18, "DD-r²SCAN": 1.6e-17, "HISS": 4.4e-18, "r²SCAN": 7.6e-20}, "its_range_among_the_hybrids_in_decades": 0.7, "in_HSE06": {"coupling_eV_per_u½Å": 0.0071, "coupling_taken_at": "S_O–v_O(-2)", "Sommerfeld_factor_at_300_K": 0.009, "coefficient_at_300_K_cm³_per_s": 2.8e-11, "cross_section_cm²": {"150 K": 6.6e-19, "450 K": 6.1e-18}, "its_activation_energy_near_300_K_eV": 0.05}}, "hole_capture": {"reaction": "S_O–v_O(-2) + h⁺ → S_O–v_O(-1)", "centre": "attractive", "energy_released_eV": {"HSE06": 5.37, "DD-r²SCAN": 5.92, "HISS": 6.15, "r²SCAN": 4.53}, "barrier_rests_on_an_extended_curve_in": "HSE06, DD-r²SCAN, HISS and r²SCAN", "barrier_on_the_curves_eV": {"HSE06": "over 2.5", "DD-r²SCAN": "over 2.5", "HISS": "over 2.5", "r²SCAN": "over 2.5"}, "Marcus's_barrier_eV": {"HSE06": "over 2.5", "DD-r²SCAN": "over 2.5", "HISS": "over 2.5", "r²SCAN": "over 2.5"}, "emitted_light_eV": {"HSE06": 4.6, "DD-r²SCAN": 5.13, "HISS": 5.32, "r²SCAN": 3.84}, "its_width_at_0_K_eV": {"HSE06": 0.44, "DD-r²SCAN": 0.44, "HISS": 0.44, "r²SCAN": 0.43}, "doubts_on_the_cross_section": "In HSE06 the capture releases over three times its relaxation energy, where one vibration gives far too little, and other routes usually take over. An attractive centre often captures much faster through its hydrogen-like states.", "direct_multiphonon_cross_section_at_300_K_cm²": {"HSE06": "under 1e-24", "DD-r²SCAN": "under 1e-24", "HISS": "under 1e-24", "r²SCAN": "under 1e-24"}, "in_HSE06": {"coupling_eV_per_u½Å": 0.011, "coupling_taken_at": "S_O–v_O(-1)", "Sommerfeld_factor_at_300_K": 30.0}}, "agreement_between_methods": {"the_level_lies": {"in the gap's upper half": "HSE06, DD-r²SCAN, HISS and r²SCAN"}, "the_lower_barrier_on_the_curves_is": {"the electron's": "HSE06, DD-r²SCAN, HISS and r²SCAN"}, "the_electron's_capture_is": {"not inverted": "HSE06, DD-r²SCAN, HISS and r²SCAN"}, "the_hole's_capture_is": {"inverted": "HSE06, DD-r²SCAN, HISS and r²SCAN"}, "range_of_λ_among_the_hybrids_as_percent_of_its_mean": 8}, "atoms_in_HSE06": {"orbital_that_takes_the_carrier": "By Löwdin's projections at x = 0.5 and one k-point, which can make like atoms differ, it has 22% on Hf5 (mostly d), 20% on Hf2 (mostly d), 12% on Hf4 (mostly d) and 9% on Hf6 (mostly d), and 5% on the half of the atoms that is furthest from the defect.", "bonds_and_near_distances_that_change_most_Å_from_-1_to_-2": ["Hf5–Hf4 4.166 → 3.983", "Hf2–Hf4 3.423 → 3.288", "Hf2–Hf5 3.560 → 3.430", "Hf4–O10 2.087 → 2.150", "Hf2–O1 2.162 → 2.223", "O11–Hf5 2.165 → 2.224", "Hf4–O9 2.213 → 2.270", "O3–Hf4 2.324 → 2.380", "Hf1–S1 2.546 → 2.492"], "shortest_distances_between_a_vacancy's_neighbours_Å": ["Hf–Hf 3.24 → 3.23 (3.31 in the perfect crystal)", "Hf–Hf 3.42 → 3.29 (3.31 in the perfect crystal)", "Hf–Hf 3.37 → 3.43 (3.41 in the perfect crystal)", "Hf–Hf 3.56 → 3.43 (3.41 in the perfect crystal)", "Hf–Hf 3.80 → 3.87 (3.91 in the perfect crystal)", "Hf–Hf 4.17 → 3.98 (3.91 in the perfect crystal)"], "columns": "atom | place at x = 0, in Å from the defect's middle | move to x = 1, in Å | moments at x = 0 and 1, in μB | Bader charges likewise", "nearest_atoms": ["S1 | 0.22 -0.28 0.50 | 0.03 -0.07 -0.08 | 0.07 0.00 | -1.34 -1.42", "Hf1 | 1.74 -1.29 -1.28 | 0.02 -0.03 -0.03 | 0.03 0.00 | 2.36 2.33", "Hf2 | -1.10 1.21 -0.89 | -0.02 0.01 0.09 | 0.16 0.00 | 2.35 2.26", "Hf3 | -0.62 -0.91 -3.46 | 0.00 0.01 0.01 | 0.00 0.00 | 2.23 2.22", "Hf4 | 1.49 1.71 1.29 | -0.11 -0.04 0.00 | 0.07 0.00 | 2.65 2.56", "Hf5 | -1.62 -1.01 1.85 | 0.03 0.07 -0.02 | 0.23 0.00 | 2.49 2.32", "O1 | -2.17 0.19 -2.47 | -0.01 -0.01 0.01 | 0.01 0.00 | -1.44 -1.44", "O2 | 1.08 -1.97 -3.16 | 0.01 -0.01 -0.03 | 0.00 0.00 | -1.38 -1.38", "O3 | 2.71 0.15 0.08 | 0.01 -0.03 0.00 | 0.00 0.00 | -1.39 -1.39", "O4 | 0.62 2.35 -0.53 | -0.03 0.00 0.01 | 0.00 0.00 | -1.38 -1.38", "O5 | -2.69 0.09 0.12 | -0.07 -0.02 -0.01 | 0.04 0.00 | -1.44 -1.45", "O6 | 0.06 -2.30 2.25 | 0.02 0.01 -0.01 | 0.00 0.00 | -1.35 -1.35", "O7 | -0.73 -0.26 3.61 | -0.02 -0.05 0.04 | 0.02 0.00 | -1.38 -1.39", "O8 | 0.20 3.09 2.06 | 0.01 0.09 0.00 | 0.01 0.00 | -1.37 -1.38", "Hf6 | -3.66 1.63 1.33 | 0.06 -0.01 0.01 | 0.09 0.00 | 2.73 2.67", "O9 | 2.55 2.71 2.96 | -0.02 -0.02 0.00 | 0.00 0.00 | -1.41 -1.41", "O10 | 2.99 2.80 0.35 | -0.04 -0.02 0.00 | 0.00 0.00 | -1.40 -1.41", "O11 | -2.65 -2.51 3.02 | 0.01 0.01 -0.01 | 0.01 0.00 | -1.40 -1.40"]}, "curves_in_HSE06": {"columns": "x | Q in u½Å | the cell's energy in eV above its own minimum, of S_O–v_O(-1) | of S_O–v_O(-2). Brackets mark a point that the curve leaves out, as one charge's electrons are changing their state there or before it, and a dash one that wasn't obtained.", "points": ["-2.75 | -8.23 | 2.626 | –", "-2.32 | -6.93 | 1.753 | –", "-1.20 | -3.59 | 0.538 | (1.210)", "-0.55 | -1.64 | 0.129 | (0.790)", "0.00 | 0.00 | 0.000 | 0.375", "0.25 | 0.75 | 0.029 | 0.220", "0.50 | 1.50 | 0.116 | 0.102", "0.75 | 2.24 | 0.266 | 0.026", "1.00 | 2.99 | 0.479 | 0.000", "1.58 | 4.73 | 1.228 | 0.155", "2.13 | 6.38 | (1.775) | 0.615", "2.68 | 8.02 | – | 1.410", "3.25 | 9.73 | – | 2.607"]}, "host_crystal": {"primitive_cell_Å": ["5.1136 0.0000 -0.0068", "0.0000 5.1816 0.0000", "-0.8647 0.0000 5.2237"], "supercell_matrix": [[-1, 2, -1], [1, 2, 1], [2, -1, -1]], "nearest_image_Å": 12.4, "means_over_directions_in_r²SCAN": {"optical_permittivity": 4.55, "static_permittivity": 17.6, "mean_longitudinal_optical_phonon_meV": 83}, "masses_of_one_band_and_valley_in_HSE06": {"electron": {"density_of_states": 1.6, "harmonic_mean": 1.3}, "hole": {"density_of_states": 3.1, "harmonic_mean": 2.7}}}, "notes_on_the_results": {"notes_with_values_in_HSE06_unless_they_name_another_method": ["In S_O–v_O(-1), S has left its site.", "S_O–v_O(-1) is never the lowest charge (a negative U), by at least 0.00 eV: 0 and -2 are equal at 5.37 eV from the valence band's edge.", "In S_O–v_O(-2), S has left its site."]}, "run_times": ["HSE06 relaxation and search for lower electronic states in our DFT code, 3 runs (143 atoms): 38 to 50 s each on one H100.", "HSE06 in our DFT code: both charges' relaxations, the points of both curves, and the searches for lower electronic states (143 atoms): 299 s on one H100.", "HSE06 relaxation of the perfect supercell, and band edges in the primitive cell, in our DFT code (144 atoms): 19 s on one H200.", "HSE06 electron–phonon couplings with the band edges in our DFT code (143 atoms): 167 s on one H100.", "DD-r²SCAN in our DFT code: both charges' relaxations, the points of both curves, and the searches for lower electronic states (143 atoms): 381 s on one H100.", "DD-r²SCAN relaxation of the perfect supercell, and band edges in the primitive cell, in our DFT code (144 atoms): 17 s on one H200.", "HISS in our DFT code: both charges' relaxations, the points of both curves, and the searches for lower electronic states (143 atoms): 351 s on one H100.", "HISS relaxation of the perfect supercell, and band edges in the primitive cell, in our DFT code (144 atoms): 49 s on one H200.", "r²SCAN in our DFT code: both charges' relaxations, the points of both curves, and the searches for lower electronic states (143 atoms): 1,544 s on 32 vCPUs (AMD EPYC 9755).", "r²SCAN relaxation of the perfect supercell, and band edges in the primitive cell, in our DFT code (144 atoms): 20 s on 32 vCPUs (AMD EPYC)."]}